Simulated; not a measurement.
{"formula": "YZr5", "space_group": "P-62m", "property": "Bader charges", "method": {"name": "r²SCAN, with Bader's analysis of an all-electron density by linearised augmented plane waves (LAPW), on the structure that was relaxed by PAW", "program": "The DFT code, after a first analysis in the DFT code", "known_error": "LAPW is used since a first analysis by PAW showed a very flat density between the atoms. There a small change of the density can create, remove or multiply the electrons outside the atoms, and the DFT code warns that even a small error or strain can change an atom's charge by over 1 e. We give no figure for LAPW's own error, and these values are for one functional, one volume and one k-mesh, and for its default basis. A larger basis can still change or remove a faint maximum."}, "notes": ["Sites are numbered by element in the order of the structure's list, and are given only where an element's atoms differ by 0.05 e or more.", "A Bader charge is not an oxidation state: in a salt it's usually smaller, and in an alloy it also counts how the atoms share the space.", "Our own script averages the atoms' charges, and gives any maximum of the density on a bond between two like atoms of a non-metal or metalloid to those atoms.", "Electrons between the atoms, as in an electride, count as an atom's unless the density has a maximum there."], "structure": {"cell": {"a": 5.74, "c": 5.19}, "sites": [["Y", "1a", 0, 0, 0], ["Zr", "2c", "1/3", "2/3", 0], ["Zr", "3g", 0.3519, 0, 0.5]], "relaxed_in": "r²SCAN", "starting_structure": "a calculated one from the Open Quantum Materials Database"}, "values": {"mean_charges_e": {"Y": 1.12, "Zr": -0.21}, "charges_of_unlike_sites_e": {"Zr1": -0.25, "Zr2": -0.19}, "mean_basin_volumes_Å3": {"Y": 18.3, "Zr": 25.9}, "electrons_outside_the_atoms_per_formula_unit": 0.05}, "ground_state": {"method": "r²SCAN", "program": "dft", "energy_above_hull_meV_per_atom": 48, "magnetic_order": "none"}, "notes_on_the_results": {"notes": ["The density has maxima away from the nuclei, whose 0.05 electrons per formula unit belong to no atom.", "Those maxima are faint: on the way to a nearby nucleus the density falls by at most 0.00087%. The charges of a formula unit's atoms add up to the electrons outside the atoms, and so depend on them too.", "A run by PAW on the same build, with a cutoff of 700 eV, has 0.05 electrons per formula unit outside the atoms, and the same charges within 0.01 e."]}, "run_times": {"this_property": ["r²SCAN single point with Bader charges (6 atoms, 810 k-points): 33 s on 4 vCPUs (AMD EPYC).", "r²SCAN all-electron LAPW single point with Bader charges (6 atoms, 810 k-points): 59 s on 4 vCPUs (Intel Xeon).", "r²SCAN single point with Bader charges (6 atoms, 810 k-points, 700 eV cutoff): 36 s on 4 vCPUs (Intel Xeon).", "Together these used 8.5 vCPU-minutes."]}}